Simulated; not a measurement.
{"formula": "SnS2", "space_group": "P-3m1", "property": "the electronic permittivity and Born charges in a chosen functional, on the same structure", "method": {"name": "the electrons' response, starting from the crystal as relaxed in r²SCAN+rVV10", "program": "our DFT code", "settings": {"functional": "r2scan"}, "run_in": "r²SCAN", "as_run": ["Our DFT code calculated the response to a field by perturbation theory in r²SCAN, on the structure from r²SCAN+rVV10."], "by_quantity": ["birefringence: r²SCAN, on the structure from r²SCAN+rVV10, of the electrons alone, at long wavelengths; in size", "electronic permittivity: r²SCAN, on the structure from r²SCAN+rVV10", "refractive index: r²SCAN, on the structure from r²SCAN+rVV10, of the electrons alone, at long wavelengths"], "in_general": "Perturbation theory in the chosen functional, with no U, gives the electrons' response to a uniform field, with local fields and exchange and correlation. The structure and magnetic order stay the ground state's, so a difference between functionals is the electrons' alone. Against about 20 crystals' measurements, the mean permittivity in PBEsol was typically 10% high, in r²SCAN 4% high and in HSE06 2% off, more at narrow gaps. Our DFT code, or in a repeat VASP, gives the permittivity and the Born charges, and our own scripts impose the crystal's symmetry and the charges' sum rule, and take square roots for the indices."}, "notes": ["Our DFT code calculated the response to a field by perturbation theory in r²SCAN, on the structure from r²SCAN+rVV10."], "values": {"electronic_permittivity_in_r²SCAN": 6.72, "refractive_index_in_r²SCAN": 2.593, "birefringence_in_r²SCAN": 0.462}, "structure": {"cell": {"a": 3.661, "c": 5.965}, "sites": [["Sn", "1a", 0, 0, 0], ["S", "2d", "1/3", "2/3", 0.2455]], "relaxed_in": "r²SCAN+rVV10", "starting_structure": "a measured one from the Crystallography Open Database"}, "notes_on_the_results": {"notes": ["Electronic permittivity ε∞, with the ions held: 7.49 in the plane of a and b and 5.18 along c, with a mean of 6.72. Well below the gap and above the vibrations, the mean gives a refractive index of 2.593, and the birefringence is 0.462, with the lower index for a field along c.", "Born charges in e, as means over directions: Sn +3.86 (principal values +1.79, +4.89 and +4.89), S −1.93 (principal values −2.45, −2.45 and −0.90)."]}, "run_times": {"this_calculation": ["Our DFT code, r²SCAN single point (3 atoms, 243 k-points): 2 s on 4 vCPUs (Intel Xeon).", "Our DFT code, r²SCAN DFPT permittivity and Born charges with their ground state (3 atoms, 243 k-points, 400-point k-mesh for the field's response in a reduced basis): 28 s on 4 vCPUs (AMD EPYC 9R45).", "Together these used 2.0 vCPU-minutes."]}}